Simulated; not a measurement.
{"material": "amorphous Mg₀.₆Hf₀.₄O₁.₄ on InGaAs₂", "family": "amorphous insulators on silicon, germanium and other cubic channels", "design": {"channel": "InGaAs2", "host": "Mg", "guest": "Hf", "share": 0.4, "nitrogen": 0}, "what": "one periodic stack of amorphous Mg₀.₆Hf₀.₄O₁.₄ and InGaAs₂(001), with two interfaces", "formula": "Ga24Hf26In24Mg39As40O103", "method": "A stack is periodic, with two abrupt interfaces on InGaAs₂(001), and has no native oxide, interlayer, hydrogen or fixed charge. Both of the channel's faces end in Ga and In. The insulator has just enough extra anions to take the electrons of the faces' cut bonds. The channel is an unstrained, ordered cell of eight atoms, and not a random alloy. The insulator was melted and quenched between the faces by the learned potential PET-MAD, with every mass set to 25 u, under restraints that keep the channel whole, its back bonds free of anions, the anions apart and the film unpolarised. Then r²SCAN relaxed it for up to about eight steps at one k-point, with the channel's inner planes held, and lined up the two sides by the potentials at their atoms. The insulator's edges are medians over 6 cells of the glass alone, which PET-MAD quenched and r²SCAN relaxed. They are from PBE0 with 1/ε∞ of exact exchange, in one snapshot of PET-MAD's zero-point and 300 K vibrations. The channel's edges are HSE06's at r²SCAN's lattice, with the valence edge raised as spin–orbit coupling raises r²SCAN's. The code is our DFT code, but for the channel's lattice and spin–orbit shift and the glass's ε∞, which are VASP's.", "check_against_measurements": {"summary": "This method failed its check, against internal photoemission from one group on 12 channels and photoemission from seven groups on silicon. Between channels, a change in the insulator's conduction edge over the channel's valence edge was 0.68 eV off (root mean square), where 0.5 was allowed and predicting no change gives 0.70. A change of insulator was 0.69 eV off for electrons, against 0.64, and 0.87 for holes, against 0.92. Without silica, both were about twice as far off as predicting no change. Against internal photoemission, the conduction edges of insulators other than silica lay 0.5 eV too low on silicon, on average, and 0.5 eV too high on germanium. Barriers for holes were 0.7 eV too high on average, and Al₂O₃'s and HfO₂'s on silicon 0.9 to 2.3 eV too high. Nine of the alloy channels weren't compared, SiGe among them. The channel's gap, which the barrier for electrons subtracts, is unchecked, as are the density, the permittivity and the bonds.", "properties": {}}, "caveats": ["The potential feels no long-range field, and it sets where the ions near the interface end up, and so the interface's dipole. Melting eight pairs again in r²SCAN moved their mean barriers by up to 0.7 eV, and the standard errors leave that out.", "A stack has a gap if r²SCAN gives it over 0.3 eV at its one k-point. The others are averaged in, and the mean is unsound if they are the majority.", "By our own rule, a cell is partly crystallised if its cations' strongest Bragg peak is over half a perfect crystal's. Glassy ones have 0.15 to 0.4 of it, and some lie between.", "The hybrid's gaps of these glasses can miss those of real films by about 2 eV either way. Silica's is 9.9 eV against a measured 8.9 (Afanas'ev and Stesmans, 2000)."], "this_stack": {"electron_barrier_ev": 2.961, "hole_barrier_ev": 2.733, "r2scan_gap_at_one_k_point_ev": 1.376}, "mean_of_all_stacks": {"electron_barrier_ev": 2.849, "hole_barrier_ev": 2.843, "percent_with_a_gap": 100.0}, "partly_crystallised": false, "strongest_bragg_peak_of_the_cations": 0.209, "mean_atom_of_the_channel_faces": {"bonds_to_insulator_anions": 2.0, "bonds_to_insulator_cations": 0.375, "bonds_along_the_face": 0.0, "share_with_under_four_bonds": 0.062}, "largest_force_left_ev_angstrom": 0.138, "quench_ps": 13.8, "structure_from_learned_potential": {"lattice_angstrom": [[11.782, 0.0, 0.0], [0.0, 11.782, 0.0], [0.0, 0.0, 31.853]], "sites_fractional": [["Ga", 0.9932, 0.9743, 0.4608], ["In", 0.2745, 0.2523, 0.4714], ["Ga", 0.0081, 0.5115, 0.4493], ["In", 0.2223, 0.7234, 0.4488], ["Ga", 0.496, 0.0131, 0.459], ["In", 0.8196, 0.283, 0.4808], ["Ga", 0.5349, 0.5373, 0.4584], ["In", 0.7857, 0.7576, 0.4724], ["As", 0.129, 0.3646, 0.4186], ["As", 0.3815, 0.1309, 0.4137], ["As", 0.1073, 0.8717, 0.4089], ["As", 0.3956, 0.6313, 0.4118], ["As", 0.6272, 0.3664, 0.4264], ["As", 0.8919, 0.131, 0.4235], ["As", 0.6262, 0.8756, 0.4232], ["As", 0.8819, 0.6377, 0.4117], ["Ga", 0.0041, 0.2484, 0.3715], ["In", 0.2502, 0.0013, 0.3684], ["Ga", 0.9962, 0.748, 0.3651], ["In", 0.2536, 0.4977, 0.3698], ["Ga", 0.5085, 0.2572, 0.3718], ["In", 0.7511, 0.0045, 0.3734], ["Ga", 0.5106, 0.761, 0.3696], ["In", 0.7444, 0.4954, 0.3727], ["As", 0.1151, 0.125, 0.3236], ["As", 0.385, 0.375, 0.3236], ["As", 0.1151, 0.625, 0.3236], ["As", 0.385, 0.875, 0.3236], ["As", 0.6151, 0.125, 0.3236], ["As", 0.885, 0.375, 0.3236], ["As", 0.6151, 0.625, 0.3236], ["As", 0.885, 0.875, 0.3236], ["Ga", 0.0, 0.0, 0.2774], ["In", 0.25, 0.25, 0.2774], ["Ga", 0.0, 0.5, 0.2774], ["In", 0.25, 0.75, 0.2774], ["Ga", 0.5, 0.0, 0.2774], ["In", 0.75, 0.25, 0.2774], ["Ga", 0.5, 0.5, 0.2774], ["In", 0.75, 0.75, 0.2774], ["As", 0.1151, 0.375, 0.2312], ["As", 0.385, 0.125, 0.2312], ["As", 0.1151, 0.875, 0.2312], ["As", 0.385, 0.625, 0.2312], ["As", 0.6151, 0.375, 0.2312], ["As", 0.885, 0.125, 0.2312], ["As", 0.6151, 0.875, 0.2312], ["As", 0.885, 0.625, 0.2312], ["Ga", 0.0, 0.25, 0.1849], ["In", 0.25, 0.0, 0.1849], ["Ga", 0.0, 0.75, 0.1849], ["In", 0.25, 0.5, 0.1849], ["Ga", 0.5, 0.25, 0.1849], ["In", 0.75, 0.0, 0.1849], ["Ga", 0.5, 0.75, 0.1849], ["In", 0.75, 0.5, 0.1849], ["As", 0.1151, 0.125, 0.1387], ["As", 0.385, 0.375, 0.1387], ["As", 0.1151, 0.625, 0.1387], ["As", 0.385, 0.875, 0.1387], ["As", 0.6151, 0.125, 0.1387], ["As", 0.885, 0.375, 0.1387], ["As", 0.6151, 0.625, 0.1387], ["As", 0.885, 0.875, 0.1387], ["Ga", 0.9929, 0.0014, 0.0889], ["In", 0.2511, 0.2477, 0.0922], ["Ga", 0.9981, 0.5016, 0.0933], ["In", 0.2418, 0.7576, 0.0929], ["Ga", 0.4975, 0.0027, 0.0948], ["In", 0.7495, 0.2493, 0.0908], ["Ga", 0.5029, 0.4974, 0.0935], ["In", 0.7521, 0.7502, 0.0908], ["As", 0.1047, 0.3664, 0.0485], ["As", 0.3855, 0.1195, 0.0459], ["As", 0.1136, 0.874, 0.0395], ["As", 0.3812, 0.6232, 0.0507], ["As", 0.6219, 0.3865, 0.0442], ["As", 0.8673, 0.1158, 0.0408], ["As", 0.6081, 0.8812, 0.0486], ["As", 0.8908, 0.6255, 0.0437], ["Ga", 0.97, 0.2625, 0.9996], ["In", 0.2765, 0.9724, 0.9969], ["Ga", 0.0254, 0.7223, 0.9938], ["In", 0.2192, 0.5225, 0.0125], ["Ga", 0.5163, 0.2423, 0.0053], ["In", 0.7043, 0.0117, 0.992], ["Ga", 0.4782, 0.7649, 0.0081], ["In", 0.7775, 0.4861, 0.9947], ["Hf", 0.0129, 0.3608, 0.6833], ["O", 0.4128, 0.3149, 0.7888], ["Hf", 0.7846, 0.0304, 0.788], ["O", 0.2762, 0.5036, 0.7341], ["Mg", 0.3212, 0.009, 0.8828], ["O", 0.18, 0.3909, 0.6529], ["O", 0.0806, 0.7632, 0.5727], ["O", 0.6391, 0.9673, 0.8075], ["Hf", 0.9179, 0.7105, 0.5822], ["O", 0.3222, 0.7373, 0.712], ["O", 0.6837, 0.3957, 0.6502], ["O", 0.3729, 0.8381, 0.9745], ["O", 0.8881, 0.3691, 0.9734], ["O", 0.3966, 0.335, 0.5087], ["O", 0.4707, 0.4429, 0.6718], ["O", 0.1608, 0.0347, 0.8565], ["O", 0.7248, 0.8856, 0.9457], ["O", 0.8691, 0.866, 0.6037], ["O", 0.448, 0.2943, 0.9569], ["O", 0.7775, 0.7907, 0.8761], ["Mg", 0.393, 0.7487, 0.9208], ["Mg", 0.6679, 0.9463, 0.8686], ["Mg", 0.3798, 0.475, 0.5444], ["O", 0.424, 0.1446, 0.8893], ["Mg", 0.3236, 0.21, 0.9341], ["O", 0.1647, 0.4339, 0.8107], ["O", 0.7312, 0.0833, 0.7284], ["Hf", 0.4562, 0.1987, 0.5427], ["O", 0.5179, 0.5104, 0.5814], ["O", 0.5783, 0.8535, 0.7227], ["O", 0.1952, 0.0494, 0.7271], ["O", 0.2279, 0.9446, 0.5833], ["Mg", 0.4912, 0.246, 0.7392], ["Mg", 0.2376, 0.2564, 0.6181], ["O", 0.0638, 0.1813, 0.967], ["O", 0.4621, 0.5534, 0.8129], ["O", 0.1915, 0.8888, 0.7825], ["O", 0.606, 0.259, 0.5779], ["O", 0.7437, 0.5098, 0.5767], ["Mg", 0.3182, 0.4167, 0.6836], ["Mg", 0.1406, 0.6469, 0.5321], ["Hf", 0.0972, 0.1027, 0.9148], ["O", 0.9833, 0.1858, 0.8736], ["Mg", 0.7246, 0.5617, 0.6402], ["Mg", 0.8638, 0.0248, 0.6381], ["Hf", 0.2518, 0.9588, 0.5222], ["O", 0.8569, 0.2972, 0.5466], ["O", 0.7226, 0.3199, 0.8969], ["O", 0.7454, 0.5662, 0.7085], ["O", 0.8003, 0.7008, 0.5366], ["O", 0.2124, 0.2536, 0.8925], ["Mg", 0.5431, 0.4034, 0.8084], ["Mg", 0.3717, 0.9758, 0.6169], ["O", 0.5234, 0.6286, 0.7266], ["Hf", 0.4656, 0.7727, 0.6758], ["Hf", 0.3761, 0.6263, 0.7642], ["Mg", 0.5731, 0.9485, 0.5397], ["Mg", 0.425, 0.7525, 0.5151], ["O", 0.489, 0.0503, 0.5823], ["O", 0.0618, 0.1859, 0.6594], ["Mg", 0.0844, 0.7604, 0.7854], ["O", 0.0137, 0.9594, 0.913], ["O", 0.3366, 0.2697, 0.7128], ["Mg", 0.9031, 0.6333, 0.6967], ["O", 0.256, 0.7747, 0.5132], ["Hf", 0.5942, 0.0188, 0.6993], ["O", 0.9454, 0.3818, 0.8128], ["O", 0.0057, 0.8318, 0.8368], ["O", 0.0669, 0.4377, 0.8865], ["O", 0.6994, 0.6975, 0.7952], ["Mg", 0.1839, 0.5552, 0.9105], ["O", 0.9878, 0.0617, 0.5909], ["O", 0.9013, 0.4412, 0.4818], ["Hf", 0.8059, 0.3401, 0.7779], ["O", 0.979, 0.9981, 0.6833], ["Mg", 0.7775, 0.3422, 0.6007], ["O", 0.0848, 0.6484, 0.8764], ["O", 0.4715, 0.0781, 0.7403], ["O", 0.0163, 0.516, 0.704], ["Mg", 0.5614, 0.6946, 0.8315], ["Hf", 0.5703, 0.2267, 0.9098], ["O", 0.9643, 0.7556, 0.9423], ["O", 0.5504, 0.1059, 0.5017], ["Mg", 0.2215, 0.0505, 0.7978], ["O", 0.1582, 0.6216, 0.642], ["O", 0.57, 0.7765, 0.5455], ["Mg", 0.9459, 0.6057, 0.9161], ["O", 0.9631, 0.6447, 0.7898], ["O", 0.1135, 0.005, 0.4953], ["O", 0.419, 0.9195, 0.4994], ["O", 0.8761, 0.2951, 0.718], ["Hf", 0.6621, 0.7253, 0.9219], ["O", 0.7788, 0.2014, 0.8073], ["O", 0.607, 0.5857, 0.8806], ["O", 0.8119, 0.7804, 0.7004], ["O", 0.1046, 0.2853, 0.7343], ["Mg", 0.3366, 0.104, 0.6981], ["O", 0.6615, 0.1012, 0.8897], ["Mg", 0.8726, 0.8812, 0.9172], ["Hf", 0.5274, 0.3797, 0.6188], ["Hf", 0.2075, 0.7638, 0.6156], ["O", 0.7058, 0.4385, 0.8156], ["O", 0.4974, 0.353, 0.8678], ["Hf", 0.6497, 0.1069, 0.6068], ["O", 0.3411, 0.5921, 0.9087], ["O", 0.2167, 0.2176, 0.8085], ["O", 0.2728, 0.8349, 0.886], ["O", 0.5766, 0.1691, 0.6659], ["O", 0.6953, 0.9727, 0.648], ["O", 0.9504, 0.3835, 0.6243], ["Hf", 0.0955, 0.2996, 0.8507], ["Mg", 0.3681, 0.248, 0.8451], ["O", 0.4412, 0.9467, 0.6713], ["O", 0.3762, 0.7808, 0.6205], ["O", 0.7951, 0.1832, 0.6294], ["O", 0.2557, 0.0562, 0.9398], ["Mg", 0.8068, 0.1736, 0.87], ["O", 0.3667, 0.984, 0.8216], ["Mg", 0.7283, 0.2474, 0.6882], ["O", 0.8348, 0.008, 0.8498], ["O", 0.1669, 0.8791, 0.6577], ["Hf", 0.1123, 0.0298, 0.6335], ["O", 0.614, 0.1543, 0.9716], ["O", 0.1129, 0.6043, 0.4753], ["O", 0.4445, 0.7775, 0.7953], ["Mg", 0.9357, 0.8692, 0.7212], ["O", 0.9759, 0.0652, 0.7765], ["O", 0.8481, 0.8701, 0.7747], ["Mg", 0.1512, 0.617, 0.7047], ["Hf", 0.2494, 0.34, 0.7651], ["O", 0.6661, 0.603, 0.4822], ["Mg", 0.4509, 0.5106, 0.878], ["Hf", 0.0452, 0.1243, 0.7244], ["Hf", 0.6291, 0.6171, 0.544], ["O", 0.6377, 0.3356, 0.742], ["O", 0.7186, 0.0178, 0.5608], ["Mg", 0.2007, 0.8661, 0.7194], ["O", 0.873, 0.5743, 0.8604], ["O", 0.463, 0.5868, 0.5088], ["O", 0.0645, 0.7598, 0.7234], ["O", 0.1282, 0.3132, 0.576], ["O", 0.1205, 0.6056, 0.9686], ["Mg", 0.8747, 0.966, 0.5526], ["O", 0.2688, 0.1027, 0.6393], ["O", 0.3071, 0.1257, 0.5224], ["Hf", 0.8548, 0.7525, 0.8212], ["O", 0.6156, 0.7076, 0.652], ["O", 0.2346, 0.6765, 0.7974], ["O", 0.8628, 0.6508, 0.6355], ["Hf", 0.1162, 0.4704, 0.5992], ["O", 0.2384, 0.5429, 0.5644], ["Hf", 0.7376, 0.4774, 0.8762], ["Mg", 0.9796, 0.236, 0.5878], ["Hf", 0.0308, 0.5351, 0.831], ["Mg", 0.4929, 0.9495, 0.7835], ["Mg", 0.0934, 0.8131, 0.8915], ["Mg", 0.6054, 0.4721, 0.707], ["Mg", 0.9997, 0.0006, 0.8394], ["Hf", 0.2997, 0.8232, 0.824], ["O", 0.544, 0.8014, 0.884], ["Mg", 0.8765, 0.4707, 0.5403], ["O", 0.0027, 0.5589, 0.5622], ["O", 0.5478, 0.6932, 0.9644], ["O", 0.8895, 0.9007, 0.4948], ["O", 0.3878, 0.3, 0.5954], ["Hf", 0.6803, 0.7126, 0.7335], ["O", 0.7754, 0.5766, 0.9356], ["Mg", 0.7487, 0.8101, 0.6439]]}, "structure_after_r2scan": {"lattice_angstrom": [[11.782, 0.0, 0.0], [0.0, 11.782, 0.0], [0.0, 0.0, 31.853]], "sites_fractional": [["Ga", 0.9879, 0.972, 0.4618], ["In", 0.2706, 0.2502, 0.4731], ["Ga", 0.004, 0.5107, 0.4501], ["In", 0.2185, 0.7231, 0.4506], ["Ga", 0.4903, 0.012, 0.46], ["In", 0.8144, 0.2837, 0.4809], ["Ga", 0.5306, 0.538, 0.4586], ["In", 0.7797, 0.7554, 0.4741], ["As", 0.1263, 0.3629, 0.42], ["As", 0.3787, 0.1326, 0.4146], ["As", 0.1043, 0.8709, 0.4098], ["As", 0.3918, 0.6329, 0.412], ["As", 0.6245, 0.3668, 0.4269], ["As", 0.8898, 0.1316, 0.424], ["As", 0.6225, 0.874, 0.4242], ["As", 0.8791, 0.6387, 0.4124], ["Ga", 0.0031, 0.2474, 0.372], ["In", 0.2491, 0.0007, 0.3694], ["Ga", 0.9951, 0.7469, 0.3655], ["In", 0.2518, 0.4958, 0.3707], ["Ga", 0.5071, 0.2562, 0.3724], ["In", 0.7501, 0.0034, 0.3746], ["Ga", 0.5094, 0.761, 0.37], ["In", 0.7437, 0.495, 0.3733], ["As", 0.1151, 0.125, 0.3236], ["As", 0.385, 0.375, 0.3236], ["As", 0.1151, 0.625, 0.3236], ["As", 0.385, 0.875, 0.3236], ["As", 0.6151, 0.125, 0.3236], ["As", 0.885, 0.375, 0.3236], ["As", 0.6151, 0.625, 0.3236], ["As", 0.885, 0.875, 0.3236], ["Ga", 0.0, 0.0, 0.2774], ["In", 0.25, 0.25, 0.2774], ["Ga", 0.0, 0.5, 0.2774], ["In", 0.25, 0.75, 0.2774], ["Ga", 0.5, 0.0, 0.2774], ["In", 0.75, 0.25, 0.2774], ["Ga", 0.5, 0.5, 0.2774], ["In", 0.75, 0.75, 0.2774], ["As", 0.1151, 0.375, 0.2312], ["As", 0.385, 0.125, 0.2312], ["As", 0.1151, 0.875, 0.2312], ["As", 0.385, 0.625, 0.2312], ["As", 0.6151, 0.375, 0.2312], ["As", 0.885, 0.125, 0.2312], ["As", 0.6151, 0.875, 0.2312], ["As", 0.885, 0.625, 0.2312], ["Ga", 0.0, 0.25, 0.1849], ["In", 0.25, 0.0, 0.1849], ["Ga", 0.0, 0.75, 0.1849], ["In", 0.25, 0.5, 0.1849], ["Ga", 0.5, 0.25, 0.1849], ["In", 0.75, 0.0, 0.1849], ["Ga", 0.5, 0.75, 0.1849], ["In", 0.75, 0.5, 0.1849], ["As", 0.1151, 0.125, 0.1387], ["As", 0.385, 0.375, 0.1387], ["As", 0.1151, 0.625, 0.1387], ["As", 0.385, 0.875, 0.1387], ["As", 0.6151, 0.125, 0.1387], ["As", 0.885, 0.375, 0.1387], ["As", 0.6151, 0.625, 0.1387], ["As", 0.885, 0.875, 0.1387], ["Ga", 0.9936, 0.0023, 0.0863], ["In", 0.25, 0.2476, 0.0919], ["Ga", 0.9988, 0.5023, 0.0924], ["In", 0.239, 0.7582, 0.092], ["Ga", 0.499, 0.0017, 0.0943], ["In", 0.7541, 0.2437, 0.0895], ["Ga", 0.5033, 0.4969, 0.0937], ["In", 0.7527, 0.7501, 0.0904], ["As", 0.1127, 0.3739, 0.0471], ["As", 0.3791, 0.1121, 0.0463], ["As", 0.1064, 0.8646, 0.0367], ["As", 0.3844, 0.6255, 0.0521], ["As", 0.6164, 0.3769, 0.0449], ["As", 0.8758, 0.1229, 0.0354], ["As", 0.615, 0.8862, 0.0482], ["As", 0.886, 0.6207, 0.0431], ["Ga", 0.9871, 0.2798, 0.9946], ["In", 0.2731, 0.9634, 0.9961], ["Ga", 0.0175, 0.7071, 0.9894], ["In", 0.2353, 0.5235, 0.0081], ["Ga", 0.5098, 0.2318, 0.0061], ["In", 0.711, 0.007, 0.9874], ["Ga", 0.4843, 0.7655, 0.0102], ["In", 0.7677, 0.4777, 0.9964], ["Hf", 0.0054, 0.3565, 0.6845], ["O", 0.4045, 0.3083, 0.7911], ["Hf", 0.7728, 0.0151, 0.7949], ["O", 0.2699, 0.4941, 0.7358], ["Mg", 0.312, 0.0019, 0.8829], ["O", 0.1727, 0.3858, 0.654], ["O", 0.0737, 0.7611, 0.5744], ["O", 0.6292, 0.9495, 0.8146], ["Hf", 0.9115, 0.709, 0.5841], ["O", 0.3109, 0.7348, 0.7126], ["O", 0.6747, 0.3913, 0.6506], ["O", 0.3776, 0.8326, 0.9754], ["O", 0.9118, 0.4007, 0.9706], ["O", 0.3942, 0.3334, 0.5094], ["O", 0.4615, 0.4371, 0.672], ["O", 0.1432, 0.0336, 0.8597], ["O", 0.7251, 0.8801, 0.9412], ["O", 0.8626, 0.8643, 0.6049], ["O", 0.4414, 0.2833, 0.958], ["O", 0.7555, 0.774, 0.8744], ["Mg", 0.3837, 0.7438, 0.9215], ["Mg", 0.654, 0.9308, 0.8767], ["Mg", 0.3732, 0.4753, 0.5438], ["O", 0.4171, 0.1363, 0.8897], ["Mg", 0.3099, 0.2065, 0.9352], ["O", 0.1566, 0.4232, 0.8132], ["O", 0.7263, 0.0587, 0.735], ["Hf", 0.4526, 0.1967, 0.5441], ["O", 0.5092, 0.5112, 0.5811], ["O", 0.5621, 0.8467, 0.7264], ["O", 0.186, 0.0405, 0.7295], ["O", 0.22, 0.9426, 0.584], ["Mg", 0.483, 0.2371, 0.7415], ["Mg", 0.2307, 0.2521, 0.6187], ["O", 0.0828, 0.1918, 0.9651], ["O", 0.4519, 0.5457, 0.8145], ["O", 0.1569, 0.8845, 0.789], ["O", 0.5997, 0.256, 0.58], ["O", 0.7364, 0.5081, 0.578], ["Mg", 0.3107, 0.4058, 0.6857], ["Mg", 0.1331, 0.6449, 0.5336], ["Hf", 0.0807, 0.0779, 0.918], ["O", 0.9772, 0.1845, 0.8828], ["Mg", 0.7278, 0.5537, 0.6424], ["Mg", 0.8559, 0.0225, 0.6391], ["Hf", 0.2451, 0.9579, 0.5232], ["O", 0.8499, 0.296, 0.5467], ["O", 0.7192, 0.3088, 0.9006], ["O", 0.7383, 0.5605, 0.7083], ["O", 0.7938, 0.6989, 0.5381], ["O", 0.2291, 0.2786, 0.8897], ["Mg", 0.5374, 0.3975, 0.8084], ["Mg", 0.3634, 0.9737, 0.6182], ["O", 0.5111, 0.6189, 0.7268], ["Hf", 0.454, 0.7723, 0.6772], ["Hf", 0.3685, 0.6187, 0.7649], ["Mg", 0.5686, 0.9487, 0.5409], ["Mg", 0.4186, 0.7525, 0.5162], ["O", 0.4809, 0.049, 0.5837], ["O", 0.0535, 0.182, 0.6607], ["Mg", 0.0653, 0.7453, 0.7868], ["O", 0.0127, 0.9325, 0.9268], ["O", 0.3295, 0.2596, 0.7149], ["Mg", 0.9021, 0.637, 0.7004], ["O", 0.2495, 0.7732, 0.5145], ["Hf", 0.589, 0.0114, 0.7033], ["O", 0.9404, 0.3623, 0.8152], ["O", 0.9827, 0.8089, 0.8471], ["O", 0.0525, 0.4332, 0.8903], ["O", 0.6857, 0.6877, 0.794], ["Mg", 0.1852, 0.5403, 0.9081], ["O", 0.9801, 0.0602, 0.5919], ["O", 0.8965, 0.4406, 0.4824], ["Hf", 0.8022, 0.3238, 0.781], ["O", 0.9702, 0.9949, 0.6848], ["Mg", 0.7664, 0.3348, 0.6003], ["O", 0.1137, 0.636, 0.8664], ["O", 0.466, 0.0696, 0.744], ["O", 0.0096, 0.5114, 0.7048], ["Mg", 0.5518, 0.6903, 0.8335], ["Hf", 0.5632, 0.2166, 0.911], ["O", 0.9549, 0.7152, 0.9369], ["O", 0.5464, 0.1027, 0.503], ["Mg", 0.2097, 0.0445, 0.7986], ["O", 0.1521, 0.6177, 0.6432], ["O", 0.5644, 0.776, 0.546], ["Mg", 0.9399, 0.5389, 0.9257], ["O", 0.9494, 0.627, 0.7905], ["O", 0.1073, 0.0039, 0.4963], ["O", 0.412, 0.9182, 0.4996], ["O", 0.8693, 0.2846, 0.7198], ["Hf", 0.6579, 0.7086, 0.9239], ["O", 0.7699, 0.1869, 0.8114], ["O", 0.5996, 0.5774, 0.8809], ["O", 0.8008, 0.781, 0.7041], ["O", 0.0975, 0.2807, 0.7348], ["Mg", 0.3293, 0.0938, 0.7001], ["O", 0.6567, 0.0901, 0.8931], ["Mg", 0.872, 0.864, 0.9072], ["Hf", 0.5187, 0.3809, 0.6187], ["Hf", 0.1996, 0.7614, 0.6177], ["O", 0.7019, 0.4266, 0.8163], ["O", 0.5011, 0.3471, 0.8691], ["Hf", 0.6397, 0.1019, 0.6105], ["O", 0.3417, 0.5813, 0.9145], ["O", 0.204, 0.2077, 0.8094], ["O", 0.2619, 0.8253, 0.8876], ["O", 0.5731, 0.1622, 0.6702], ["O", 0.6884, 0.9679, 0.6506], ["O", 0.9414, 0.3803, 0.6255], ["Hf", 0.0906, 0.2893, 0.8549], ["Mg", 0.361, 0.2496, 0.8483], ["O", 0.4338, 0.9462, 0.6726], ["O", 0.3681, 0.7811, 0.6213], ["O", 0.7862, 0.1803, 0.6309], ["O", 0.2481, 0.0484, 0.9392], ["Mg", 0.8047, 0.1619, 0.8744], ["O", 0.3486, 0.9701, 0.8219], ["Mg", 0.7195, 0.2507, 0.6886], ["O", 0.8408, 0.9966, 0.8558], ["O", 0.1566, 0.8755, 0.6595], ["Hf", 0.1035, 0.0266, 0.6348], ["O", 0.6109, 0.1485, 0.9731], ["O", 0.1075, 0.6046, 0.4761], ["O", 0.4285, 0.7682, 0.7986], ["Mg", 0.9223, 0.8726, 0.7251], ["O", 0.9676, 0.0564, 0.7769], ["O", 0.8515, 0.8607, 0.7817], ["Mg", 0.146, 0.6113, 0.7066], ["Hf", 0.2403, 0.3313, 0.7673], ["O", 0.6618, 0.6014, 0.483], ["Mg", 0.4463, 0.5025, 0.8796], ["Hf", 0.0363, 0.1201, 0.7257], ["Hf", 0.6221, 0.6164, 0.5449], ["O", 0.6302, 0.3273, 0.7429], ["O", 0.7114, 0.016, 0.564], ["Mg", 0.1829, 0.8591, 0.7222], ["O", 0.8678, 0.5565, 0.8642], ["O", 0.4576, 0.5876, 0.5085], ["O", 0.0467, 0.7528, 0.7245], ["O", 0.1209, 0.3104, 0.5769], ["O", 0.1229, 0.5964, 0.9664], ["Mg", 0.8673, 0.9652, 0.5539], ["O", 0.2599, 0.0985, 0.6409], ["O", 0.3022, 0.1243, 0.5233], ["Hf", 0.8382, 0.7289, 0.8227], ["O", 0.608, 0.7088, 0.6563], ["O", 0.2209, 0.6735, 0.791], ["O", 0.8582, 0.6529, 0.638], ["Hf", 0.1097, 0.4675, 0.6005], ["O", 0.231, 0.5382, 0.5647], ["Hf", 0.7264, 0.4639, 0.8774], ["Mg", 0.9724, 0.2342, 0.5889], ["Hf", 0.024, 0.5232, 0.8326], ["Mg", 0.4838, 0.937, 0.7865], ["Mg", 0.0843, 0.7803, 0.8966], ["Mg", 0.5966, 0.4648, 0.7076], ["Mg", 0.9986, 0.9713, 0.8321], ["Hf", 0.2784, 0.8108, 0.8252], ["O", 0.5303, 0.7873, 0.8896], ["Mg", 0.8697, 0.4691, 0.5414], ["O", 0.9955, 0.5567, 0.5636], ["O", 0.5658, 0.6829, 0.9732], ["O", 0.8824, 0.9, 0.4955], ["O", 0.3815, 0.296, 0.5961], ["Hf", 0.667, 0.704, 0.732], ["O", 0.758, 0.5562, 0.9372], ["Mg", 0.7441, 0.8068, 0.6462]]}, "definitions": "The barrier for holes is the channel's valence edge less the insulator's, and that for electrons is the insulator's conduction edge less the channel's. By our own rule, the glass's valence edge passes over one filled level for every 20 anions, which in oxides usually puts it 0.2 to 0.7 eV under the highest, and with nitrogen can put it further. Its conduction edge passes over up to as many empty levels that are spread over fewer than ten atoms.", "run_times": ["r²SCAN and HSE06 on the channel's crystal in our DFT code (8 atoms): 279 s on 16 vCPUs (AMD EPYC).", "melt, quench and vibrations of the glass with PET-MAD, 6 runs (113 atoms): 3,678 to 3,972 s each on 4 vCPUs (AMD EPYC).", "r²SCAN relaxation of the glass in our DFT code, 6 runs (113 atoms): 161 to 482 s each on 16 vCPUs (AMD EPYC, Intel Xeon).", "levels of the glass in our DFT code, once with HSE06 and twice with dielectric-dependent PBE0, 6 runs (113 atoms): 420 to 601 s each on 16 vCPUs (AMD EPYC).", "melt and quench of the insulator on the channel with PET-MAD, 10 runs (256 atoms): 572 to 1,459 s each on 16 vCPUs (AMD EPYC, Intel Xeon).", "r²SCAN relaxation of the stack in our DFT code, 10 runs (256 atoms): 349 to 1,620 s each on 16 vCPUs (AMD EPYC)."]}